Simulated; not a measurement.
{"formula": "Co28Al", "space_group": "I-43m", "property": "magnetic ground state among collinear orders", "method": {"name": "r²SCAN", "program": "dft", "known_error": "On metals of V to Ni other than oxides and halides in our tests, it told rightly whether a magnet has a net moment or is an antiferromagnet in 82 of 96, made strong magnets' net moments 14% too large on average, and gave moments to 13 of 22 that have no magnetic order. Its competing phases and elements may have used any of our builds. Put on one zero, their energies agreed within 0.13 meV per atom in nine of ten, but about one magnetic run in fifty ended in another state."}, "notes": ["The moments are spins alone, and a site's is that within a sphere whose radius is about 0.4 of its atom's shortest bond.", "A label such as Co1 counts that element's sites, in the structure's order.", "Moments that are too large can reverse the polarisation's sign, as they do in iron.", "r²SCAN puts the magnetic metals Cr, Fe and Co too low in energy beside many of their compounds, so one that has been made can seem unstable, most of all where that element is among its competing phases.", "In our tests r²SCAN made most magnetic metals' net moments too large, a few by over half. A weak moment can be several times too large, and even a large one may not be real."], "caution": "Some of these results are doubtful; see the notes after them.", "structure": {"cell": {"a": 8.591}, "sites": [["Co", "8c", 0.1851, 0.1851, 0.1851], ["Co", "24g", 0.091, 0.091, 0.7172], ["Co", "24g", 0.1415, 0.1415, 0.4593], ["Al", "2a", 0, 0, 0]], "relaxed_in": "r²SCAN", "starting_structure": "a calculated one from the Open Quantum Materials Database"}, "values": {"magnetic_order": "ferromagnetic", "kind_of_order_is_decided_in_this_method": true, "net_moment_μB_per_formula_unit": 50.15, "magnetisation_T": 1.84, "site_moments_μB": {"Co1": 1.95, "Co2": 1.88, "Co3": 1.97, "Al": -0.09}, "spin_polarisation_at_fermi_level_percent": -56, "list_of_orders": [{"order": "parallel spins", "energy_meV_per_magnetic_atom": 0}, {"order": "spins opposed in none of the Co2–Co3 pairs at 2.30 Å, all of the Co1–Co3 pairs at 2.41 Å and none of the Co2–Co3 pairs at 2.43 Å", "energy_meV_per_magnetic_atom": 127}, {"order": "spins opposed in none of the Co2–Co3 pairs at 2.30 Å, none of the Co1–Co3 pairs at 2.41 Å and all of the Co2–Co3 pairs at 2.43 Å", "energy_meV_per_magnetic_atom": 211}]}, "ground_state": {"method": "r²SCAN", "program": "dft", "energy_above_hull_meV_per_atom": 45}, "notes_on_the_results": {"notes": ["By their coarse meshes of k-points, the list's energies can be several meV off.", "The polarisation is averaged over about 0.1 eV, and is negative since it favours the minority spin.", "This is the lowest state found from ten collinear starts. The list's distances and energies, per Co, are from rougher runs with fewer k-points, on the structure relaxed from parallel spins. The list leaves out further states, from +273 up."]}}